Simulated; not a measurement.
{"formula": "BaBi2Mo4O16", "space_group": "C2/c", "property": "large polarons", "method": {"name": "r²SCAN, by Fröhlich's model and Feynman's solution of it, from the band masses, the Born charges and the vibrations at Γ", "program": "dft", "known_error": "In our tests on six simple semiconductors and halides, the electrons' coupling lay within 20% of the value that follows from measurements in five (listed by Devreese, arXiv:cond-mat/0004497) and was half of it in CuCl (whose measured phonon we took from memory), and holes, edges of d or f bands and compounds of Pb, Bi or Po weren't tested."}, "notes": ["Spin–orbit coupling is left out. Where an edge is made of the levels of Bi, other than s levels, it can change that carrier's mass severalfold, and the other values change with the mass.", "Masses are in electron masses, at the polar phonons' energy from each band edge, and α is the Fröhlich coupling. The model leaves out short-range forces, which can trap a carrier whatever its α.", "Here k is in the reciprocal vectors of the cell that is given.", "The remaining notes are on the crystal's structure and ground state.", "With spin–orbit coupling a gap in r²SCAN is usually too narrow, so it needn't be nearer the real one than the gap without."], "caution": "Some of these results are doubtful; see the notes after them.", "structure": {"cell": {"a": 5.324, "b": 12.87, "c": 19.54, "beta": 91.58}, "sites": [["Ba", "4e", 0, 0.0291, 0.25], ["Bi", "8f", 0.0023, 0.1489, 0.4615], ["Mo", "8f", 0.003, 0.2609, 0.8483], ["Mo", "8f", 0.0185, 0.4415, 0.0915], ["O", "8f", 0.1173, 0.4178, 0.3317], ["O", "8f", 0.1197, 0.1419, 0.8232], ["O", "8f", 0.1501, 0.3279, 0.049], ["O", "8f", 0.1645, 0.246, 0.5715], ["O", "8f", 0.2082, 0.307, 0.713], ["O", "8f", 0.2366, 0.149, 0.1368], ["O", "8f", 0.2351, 0.4856, 0.4641], ["O", "8f", 0.2455, 0.4578, 0.6063]], "relaxed_in": "r²SCAN", "starting_structure": "a calculated one from the Materials Project"}, "values": {"electron_frohlich_coupling": 8.47, "electron_polaron_binding_meV": null, "electron_polaron_mass_m_e": null, "hole_frohlich_coupling": 6.48, "hole_polaron_binding_meV": null, "hole_polaron_mass_m_e": null, "mean_longitudinal_polar_phonon_meV": 41}, "ground_state": {"method": "r²SCAN", "program": "dft", "energy_above_hull_meV_per_atom": 0, "magnetic_order": "none"}, "notes_on_the_results": {"notes": ["ε∞ is 4.47 and ε₀ is 25.6, and 1/ε∞ − 1/ε₀, as a mean over directions, is 0.183. The longitudinal polar modes that screen most lie between 17 and 115 meV. One mean stands for them only roughly.", "Electrons, at a point near k = (0.44, 0.19, 0.2): the conductivity mass is 2.7, and α uses ⟨√m⟩² = 5.2, over 2 bands. Summed over the polar modes, α is 8.47, and with a mean phonon of 40 meV the length √(ħ/2mω) is 4.3 Å. The polaron is bound by 417 meV, and its mass is 1400. With the band's anisotropy, the coupling is taken to add to the polaron's mass as α = 13.76 would in a round band. The bands' mixing, which is left out, would make the polaron heavier. By direction and band, the masses run from about 0.84 to 40 or more, so one mass stands for them only roughly. The polaron's binding and mass count as no value, since so strongly coupled a carrier may well trap itself and hop, which a large polaron's model doesn't describe.", "Holes, at a point near k = (0.39, 0, 0.28): the conductivity mass is 2.1, and α uses ⟨√m⟩² = 3.1, over 2 bands. Summed over the polar modes, α is 6.48, and with a mean phonon of 40 meV the length √(ħ/2mω) is 5.6 Å. The polaron is bound by 293 meV, and its mass is 200. With the band's anisotropy, the coupling is taken to add to the polaron's mass as α = 9.70 would in a round band. The bands' mixing, which is left out, would make the polaron heavier. By direction and band, the masses run from about 0.85 to 21 or more, so one mass stands for them only roughly. The polaron's binding and mass count as no value, since so strongly coupled a carrier may well trap itself and hop, which a large polaron's model doesn't describe.", "The remaining notes are on the crystal's structure and ground state.", "The ground state's band edges weren't searched for again with spin–orbit coupling, so its gap with that may be too wide.", "Without spin–orbit coupling, a wide gap in r²SCAN of an oxide of Bi is typically within about 10% of the measured edge of absorption."]}, "run_times": {"this_property": ["r²SCAN DFPT Γ-point phonons, permittivity and Born charges with their ground state (46 atoms, 24 k-points, further k-points of its own for the field's response): 4.2 min on 16 vCPUs (AMD EPYC).", "r²SCAN single point with band energies, 5 runs (46 atoms, 24 k-points): from 10 s (bands at 1 k-point) to 1.7 min (bands at 196 k-points) on 16 vCPUs (AMD EPYC), summing to 5.1 min.", "Together these used 2.5 vCPU-hours."]}}